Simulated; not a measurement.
{"formula": "CaLaMg17", "space_group": "R3m", "property": "relaxed structure and formation energy", "method": {"name": "r²SCAN", "program": "dft", "known_error": "On alloys and other crystals with few anions or none in our tests, it missed measured formation enthalpies by 0.05 eV per atom and volumes by 1.5% on average. Its competing phases and elements may have used any of our builds. Put on one zero, their energies agreed within 0.13 meV per atom in nine of ten, but about one magnetic run in fifty ended in another state."}, "notes": ["A learned potential took the relaxation's first steps, and DFT finished it. No distortion of lower symmetry was looked for, except any that an order of spins or orbitals brings, so the crystal may be unstable against one.", "The hull is built from a list of measured and predicted phases of these elements, in the same method. Most of those were relaxed by a learned potential and then loosely by DFT, which in a few left the potential's cell as it was.", "The states at the Fermi level are averaged over about 0.1 eV.", "A label such as Mg1 counts that element's sites, in the structure's order.", "The formation energy is relative to fcc Ca, double hcp La and hcp Mg.", "Our list of phases has no other structure of this formula, so none was compared."], "structure": {"cell": {"a": 10.348, "c": 15.27}, "sites": [["Ca", "3a", 0, 0, 0.0009], ["La", "3a", 0, 0, 0.3308], ["Mg", "3a", 0, 0, 0.5658], ["Mg", "3a", 0, 0, 0.764], ["Mg", "9b", 0.1635, 0.8365, 0.1512], ["Mg", "9b", 0.1642, 0.8358, 0.4962], ["Mg", "9b", 0.1687, 0.8313, 0.8463], ["Mg", "18c", 0.0004, 0.2997, 0.6646]], "relaxed_in": "r²SCAN", "before_relaxation": {"source": "a calculated one from the Alexandria database", "space_group": "R3m", "cell": {"a": 10.368, "c": 15.318}, "sites": [["Ca", "3a", 0, 0, 0], ["La", "3a", 0, 0, 0.3319], ["Mg", "3a", 0, 0, 0.5658], ["Mg", "3a", 0, 0, 0.7646], ["Mg", "9b", 0.1632, 0.8368, 0.1508], ["Mg", "9b", 0.1647, 0.8353, 0.4962], ["Mg", "9b", 0.1694, 0.8306, 0.8461], ["Mg", "18c", 0.0004, 0.3009, 0.6645]]}}, "values": {"formation_energy_eV_per_atom": -0.06, "energy_above_hull_meV_per_atom": 8, "cohesive_energy_eV_per_atom": 1.91, "band_gap_eV": 0.0, "states_at_fermi_level_per_eV_per_atom": 0.42, "unenhanced_sommerfeld_coefficient_mJ_per_K2_per_mol_of_atoms": 1.0, "density_g_per_cm3": 2.08, "volume_Å3_per_atom": 24.84, "magnetic_order": "none", "dimensions_of_bonding": 3, "is_polar": true, "nearest_neighbours_Å": {"Mg–Mg": 2.97, "La–Mg": 3.59, "Ca–Mg": 3.62}, "neighbours": {"Ca": "19 Mg at 3.62 to 4.02 Å", "La": "19 Mg at 3.59 to 4.01 Å", "Mg1": "13 Mg at 3.03 to 3.45 Å and 1 La at 3.59 Å", "Mg2": "13 Mg at 3.03 to 3.45 Å and 1 Ca at 3.62 Å", "Mg3": "9 Mg at 2.97 to 3.29 Å, 1 Ca at 3.72 Å and 2 La at 3.84 and 4.01 Å [distorted icosahedron]", "Mg4": "10 Mg at 2.98 to 3.19 Å, 1 La at 3.88 Å and 1 Ca at 4.01 Å [icosahedron]", "Mg5": "9 Mg at 2.97 to 3.27 Å, 1 La at 3.75 Å and 2 Ca at 3.84 and 4.02 Å [distorted icosahedron]", "Mg6": "10 Mg at 2.98 to 3.45 Å, 1 Ca at 3.63 Å and 1 La at 3.64 Å"}, "lowest_mixture_of_other_formulas": [{"formula": "LaMg12", "space_group": "I4/mmm", "share_of_atoms": 0.684, "formation_energy_eV_per_atom": -0.069, "structure_is_from": "the Materials Project"}, {"formula": "CaMg2", "space_group": "P6_3/mmc", "share_of_atoms": 0.158, "formation_energy_eV_per_atom": -0.131, "structure_is_from": "the Materials Project"}, {"formula": "Mg", "share_of_atoms": 0.158}], "energy_above_that_mixture_meV_per_atom": 8}, "notes_on_the_results": {"notes": ["The relaxed crystal is itself among the listed phases, one from Alexandria.", "No moments survive from a start with parallel spins."]}, "run_times": {"relaxation_and_ground_state": ["The learned potential PET-MAD, first guess at the structure, which DFT may not use (19 atoms): 13 s on 4 vCPUs (Intel Xeon).", "r²SCAN single point, 2 runs (19 atoms): 10 s (80 k-points, light settings) and 23 s (3×3×3 k-mesh, spin-polarised) on 4 vCPUs (AMD EPYC).", "r²SCAN single point, 2 runs (19 atoms): 12 s (80 k-points, spin-polarised, light settings) and 19 s (200 k-points) on 16 vCPUs (AMD EPYC).", "r²SCAN relaxation (19 atoms, 108 k-points, 4 steps): 18 s on 16 vCPUs (AMD EPYC).", "r²SCAN single point with band energies (19 atoms, 108 k-points, bands at 69 k-points): 28 s on 16 vCPUs (AMD EPYC).", "Together these used 24 vCPU-minutes."]}}